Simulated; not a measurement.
{"material": "amorphous Si₅₉Al₄₁ oxynitride with 47% N", "family": "silicate glasses and oxynitrides", "design": {"base": "Si", "second": "Al", "second_percent": 41, "third": null, "third_percent": 0, "fourth": null, "fourth_percent": 0, "nitrogen": 47}, "nominal_atomic_percent": {"Al": 16.71, "N": 27.84, "O": 31.4, "Si": 24.05}, "method": "One cell of this glass, which learned potentials quenched from the melt and DFT then relaxed. One cell's values scatter about the glass's. Springs kept the hot anions from pairing. So fast a quench leaves more disorder than a real glass has, and the composition may really crystallise or unmix. VASP then calculated the cells in r²SCAN+rVV10 at one k-point, without spin. A cell counts as relaxed if no force is over 0.15 eV/Å. A learned potential proposes how the ions follow a strain or a field, and directions in which it slides are pinned. That can leave one cell's modulus a fifth too high. The moduli are Voigt's averages, an upper bound. Neighbours are counted within 1.32 times the cation's usual distance to its three nearest anions, and their means are over the cations. The mean bond length averages each kind of bond's median. The formation energy is from the elements' crystals and molecules, whose runs had their own cutoff and k-meshes, with no correction. The electrons' responses are plain r²SCAN's. The spectrum is of independent electrons on a finer mesh, with the empty bands raised by HSE06's shift. Tauc's line is fitted where α is 30,000 to 200,000 per cm, and no gap is given where it ends well below the cells' lowest transitions. The index is at 633 nm, from ε∞ in a finite field, with that spectrum's dispersion.", "check_against_measurements": {"summary": "Against measurements on dense films and bulk glasses of oxides and oxynitrides, this method's mean error, and its root-mean-square error in a change, were: density 1% low and 5% (45 cases); Young's modulus 18% low and 21% (29 cases); index 1% high and 3% (34 cases); dielectric constant κ 3% low and 37% (76 cases); Tauc gap 13% low and 23% (31 cases, and 1 with no value). Over amorphous materials of all sorts, they were 1% high and 2% for 50 bond lengths, and 1% high and 13% for 53 coordination numbers. No formation energy or thermal conductivity was compared.", "properties": {"density": {"bar": "met", "least_change_taken_as_resolved": "12%"}, "Young's modulus": {"bar": "missed, with an error in a change of 21% (23% among films), against a bar of 11% and 64% for predicting no change", "least_change_taken_as_resolved": "26%"}, "refractive index": {"bar": "missed, with an error in a change of 4.1% among films, against a bar of 3.5% and 19% for predicting no change", "least_change_taken_as_resolved": "7%"}, "dielectric constant κ": {"bar": "missed, with an error in a change of 37% (45% among films), against a bar of 15% and 90% for predicting no change", "least_change_taken_as_resolved": "57%"}, "Tauc gap": {"bar": "missed, with an error in a change of 23%, against a bar of 9% and 39% for predicting no change", "least_change_taken_as_resolved": "26%"}, "mean bond length": {"bar": "missed, with an error in a change of 2.7% among films, against a bar of 2% and 22% for predicting no change", "least_change_taken_as_resolved": "4%"}, "mean coordination number": {"bar": "missed, with an error in a change of 13% (15% among films), against a bar of 10% and 69% for predicting no change", "least_change_taken_as_resolved": "17%"}}}, "atoms_in_the_cell": {"Al": 16, "N": 28, "O": 32, "Si": 25}, "density_g_per_cm3": 2.885, "youngs_modulus_gpa": 175.65, "mean_coordination": 4.122, "mean_bond_length_angstrom": 1.764, "formation_energy_ev_per_atom": -2.089, "static_dielectric_constant": 7.472, "refractive_index": 1.791, "tauc_gap_ev": 5.332, "bulk_modulus_gpa": 112.739, "shear_modulus_gpa": 70.808, "electronic_dielectric_constant": 3.141, "hse06_gap_between_levels_at_gamma_ev": 4.734, "failures": [], "structure_from_the_learned_potential": {"cubic_cell_side_angstrom": 10.546, "positions_angstrom": {"Al": [[3.143, 5.619, 8.505], [9.175, 0.039, 0.025], [10.084, 10.514, 5.892], [3.753, 2.86, 7.83], [7.948, 4.786, 0.443], [5.332, 0.155, 4.16], [8.008, 10.423, 7.845], [1.122, 1.566, 0.273], [6.544, 3.973, 6.107], [0.326, 2.876, 3.725], [5.809, 4.148, 8.754], [7.309, 8.036, 10.378], [8.579, 4.494, 3.811], [7.625, 1.396, 4.743], [0.882, 10.203, 8.585], [3.175, 3.362, 0.208]], "N": [[9.314, 1.708, 3.181], [6.65, 8.758, 1.472], [0.215, 2.1, 5.408], [7.541, 6.461, 0.86], [10.337, 4.571, 3.799], [2.002, 2.893, 7.288], [4.354, 1.282, 3.128], [8.443, 9.246, 9.438], [4.239, 3.682, 1.746], [3.955, 4.122, 9.231], [0.004, 0.729, 9.663], [7.147, 5.035, 7.644], [4.188, 1.041, 8.109], [0.742, 7.083, 3.139], [1.291, 3.401, 0.143], [6.147, 7.415, 9.008], [7.981, 3.222, 5.123], [6.521, 7.488, 6.235], [6.834, 3.651, 10.124], [9.853, 4.054, 7.1], [0.591, 8.358, 8.772], [8.767, 6.801, 8.093], [10.446, 9.829, 4.202], [5.572, 2.965, 7.28], [8.63, 1.076, 6.431], [3.253, 7.225, 9.35], [8.165, 1.486, 0.563], [1.644, 5.177, 5.648]], "O": [[3.815, 5.384, 6.867], [3.744, 3.398, 4.988], [2.431, 9.823, 9.401], [6.681, 2.329, 2.722], [6.361, 10.051, 7.141], [2.976, 1.442, 10.49], [4.922, 6.326, 1.57], [6.924, 1.173, 8.713], [1.052, 0.199, 6.921], [0.308, 6.018, 0.449], [8.019, 5.879, 4.612], [4.779, 9.565, 9.864], [1.271, 5.176, 8.53], [4.282, 8.581, 7.407], [5.473, 1.554, 0.505], [5.672, 5.13, 5.134], [9.372, 4.609, 9.633], [1.649, 8.144, 0.816], [4.865, 9.277, 4.965], [9.135, 9.931, 1.797], [6.129, 7.224, 3.514], [3.567, 5.679, 3.841], [7.136, 10.416, 3.678], [5.945, 1.216, 5.512], [8.398, 3.953, 1.991], [10.306, 7.148, 5.302], [2.746, 1.11, 5.229], [0.82, 0.69, 1.798], [2.489, 5.662, 1.542], [9.307, 9.295, 7.067], [1.947, 2.673, 3.203], [8.618, 8.153, 3.431]], "Si": [[10.218, 0.258, 2.808], [0.493, 4.695, 10.07], [10.166, 8.129, 3.984], [6.566, 6.468, 4.845], [1.944, 8.207, 9.763], [6.848, 1.988, 10.193], [5.157, 2.264, 2.0], [5.472, 8.833, 6.36], [8.192, 2.292, 2.021], [7.764, 9.269, 2.609], [3.778, 0.291, 9.555], [3.207, 2.156, 4.036], [7.042, 6.791, 7.711], [6.325, 7.087, 1.891], [3.395, 4.97, 5.316], [1.282, 6.741, 1.575], [0.545, 5.892, 4.482], [4.63, 8.171, 8.956], [5.705, 1.217, 7.293], [1.05, 4.3, 7.025], [3.89, 5.29, 2.274], [9.307, 2.685, 6.135], [1.606, 1.624, 6.252], [9.531, 8.28, 8.396], [8.852, 5.08, 8.066]]}}, "structure_relaxed_by_dft": {"cubic_cell_side_angstrom": 10.547, "positions_angstrom": {"Al": [[3.157, 5.62, 8.501], [9.184, 0.037, 0.02], [10.089, 10.532, 5.889], [3.753, 2.846, 7.843], [7.944, 4.784, 0.447], [5.326, 0.151, 4.164], [8.014, 10.426, 7.844], [1.115, 1.567, 0.261], [6.539, 3.966, 6.1], [0.324, 2.871, 3.725], [5.809, 4.145, 8.754], [7.313, 8.037, 10.378], [8.58, 4.501, 3.803], [7.617, 1.402, 4.731], [0.878, 10.201, 8.577], [3.167, 3.373, 0.214]], "N": [[9.314, 1.701, 3.188], [6.653, 8.762, 1.467], [0.21, 2.085, 5.414], [7.542, 6.464, 0.863], [10.34, 4.567, 3.797], [2.004, 2.893, 7.293], [4.35, 1.274, 3.123], [8.447, 9.243, 9.438], [4.241, 3.683, 1.751], [3.96, 4.121, 9.234], [10.544, 0.743, 9.64], [7.146, 5.032, 7.635], [4.184, 1.035, 8.112], [0.732, 7.078, 3.136], [1.283, 3.402, 0.151], [6.152, 7.426, 9.01], [7.985, 3.228, 5.124], [6.513, 7.483, 6.234], [6.852, 3.646, 10.107], [9.855, 4.047, 7.111], [0.595, 8.356, 8.772], [8.767, 6.799, 8.095], [10.451, 9.831, 4.202], [5.571, 2.961, 7.283], [8.622, 1.08, 6.437], [3.258, 7.222, 9.358], [8.165, 1.47, 0.571], [1.642, 5.175, 5.654]], "O": [[3.824, 5.404, 6.865], [3.753, 3.403, 4.975], [2.424, 9.828, 9.407], [6.682, 2.32, 2.728], [6.364, 10.047, 7.143], [2.973, 1.454, 10.488], [4.928, 6.323, 1.576], [6.93, 1.168, 8.712], [1.055, 0.198, 6.92], [0.321, 6.033, 0.435], [8.025, 5.889, 4.598], [4.773, 9.569, 9.881], [1.277, 5.174, 8.537], [4.283, 8.583, 7.419], [5.478, 1.555, 0.505], [5.679, 5.124, 5.116], [9.374, 4.62, 9.642], [1.657, 8.156, 0.819], [4.857, 9.278, 4.972], [9.142, 9.922, 1.792], [6.128, 7.24, 3.518], [3.559, 5.69, 3.845], [7.135, 10.419, 3.678], [5.944, 1.215, 5.509], [8.393, 3.946, 1.993], [10.309, 7.142, 5.308], [2.752, 1.112, 5.23], [0.81, 0.683, 1.777], [2.49, 5.663, 1.544], [9.322, 9.307, 7.073], [1.941, 2.663, 3.204], [8.614, 8.166, 3.447]], "Si": [[10.22, 0.251, 2.805], [0.495, 4.699, 10.07], [10.168, 8.13, 3.991], [6.57, 6.471, 4.841], [1.948, 8.207, 9.763], [6.858, 1.984, 10.194], [5.155, 2.26, 2.003], [5.471, 8.833, 6.364], [8.196, 2.281, 2.025], [7.765, 9.272, 2.605], [3.772, 0.293, 9.56], [3.211, 2.155, 4.032], [7.04, 6.79, 7.713], [6.325, 7.095, 1.895], [3.393, 4.975, 5.319], [1.287, 6.75, 1.576], [0.546, 5.887, 4.483], [4.631, 8.174, 8.97], [5.704, 1.217, 7.296], [1.049, 4.297, 7.029], [3.891, 5.291, 2.28], [9.304, 2.681, 6.144], [1.611, 1.624, 6.256], [9.535, 8.278, 8.395], [8.852, 5.079, 8.069]]}}, "run_times": ["melt and quench on the learned potential PET-MAD-S 1.6 (with VASP's single points, to correct its pressure), 2 runs (101 to 103 atoms): 4,541 to 4,815 s each on 4 vCPUs (AMD EPYC).", "r²SCAN+rVV10 relaxation in VASP, 6 runs (98 to 103 atoms): 208 to 480 s each on 16 vCPUs (AMD EPYC, Intel Xeon).", "r²SCAN response to a field in VASP, 4 runs (98 to 103 atoms): 492 to 886 s each on 16 vCPUs (AMD EPYC, Intel Xeon).", "r²SCAN+rVV10 force constants in VASP, 4 runs (98 to 103 atoms): 321 to 739 s each on 16 vCPUs (AMD EPYC, Intel Xeon).", "r²SCAN+rVV10 elastic constants in VASP, 6 runs (98 to 103 atoms): 546 to 1,036 s each on 16 vCPUs (AMD EPYC, Intel Xeon).", "HSE06 levels in VASP, 4 runs (98 to 103 atoms): 85 to 160 s each on 16 vCPUs (AMD EPYC, Intel Xeon).", "r²SCAN optical spectrum in VASP, 4 runs (98 to 103 atoms): 363 to 975 s each on 16 vCPUs (AMD EPYC).", "melt and quench on the learned potential PET-MAD-S 1.6, 4 runs (98 to 103 atoms): 4,893 to 6,686 s each on 4 vCPUs (AMD EPYC, Intel Xeon)."]}